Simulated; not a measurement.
{"formula": "Mn3NiIr4", "space_group": "Pmmm", "property": "Mössbauer parameters", "of": {"nucleus": "193Ir"}, "method": {"name": "r²SCAN", "program": "dft", "known_error": "These runs use the DFT code's usual PAW data, as the ground state did."}, "notes": ["The hyperfine field rests on the calculated magnetic order, leaves out its orbital and dipolar parts, which can be as large, and isn't given as a value. It has hardly been tested at this nucleus, and may be several times off.", "Spin–orbit coupling is left out, which can move the gradients at and beside Ir. In our tests it moved some heavy elements' by next to nothing, and Bi's in Bi₂Se₃ by over half.", "The gradients are those of the magnetic state, whose order, uneven filling of the orbitals or slight distortion can give a site a gradient or an asymmetry that the structure's symmetry forbids.", "The remaining notes are on the crystal's structure and ground state.", "r²SCAN can give a metal moments that are too large, or that the real one lacks, and can choose the wrong order.", "r²SCAN's large moments on Mn made several metals' volumes over 5% too large in our tests."], "structure": {"cell": {"a": 3.603, "b": 3.833, "c": 7.683}, "sites": [["Mn", "1a", 0, 0, 0], ["Mn", "2r", 0, 0.5, 0.2548], ["Ni", "1c", 0, 0, 0.5], ["Ir", "1f", 0.5, 0.5, 0], ["Ir", "1h", 0.5, 0.5, 0.5], ["Ir", "2s", 0.5, 0, 0.2521]], "relaxed_in": "r²SCAN", "starting_structure": "a calculated one from the Alexandria database"}, "values": {"sites": {"Ir1": {"isomer_shift_mm_per_s": 0.84, "quadrupole_splitting_mm_per_s": 2.12, "Vzz_1e21_V_per_m2": 13.4, "asymmetry": 0.37, "Vzz_axis": "along a", "contact_hyperfine_field_T": null}, "Ir2": {"isomer_shift_mm_per_s": 0.71, "quadrupole_splitting_mm_per_s": 1.06, "Vzz_1e21_V_per_m2": 6.47, "asymmetry": 0.65, "Vzz_axis": "along a", "contact_hyperfine_field_T": null}, "Ir3": {"isomer_shift_mm_per_s": 0.77, "quadrupole_splitting_mm_per_s": 1.34, "Vzz_1e21_V_per_m2": 8.63, "asymmetry": 0.21, "Vzz_axis": "along a", "contact_hyperfine_field_T": null}}, "mean_isomer_shift_mm_per_s": 0.77}, "ground_state": {"method": "r²SCAN", "program": "dft", "energy_above_hull_meV_per_atom": 15, "magnetic_order": "ferrimagnetic"}, "notes_on_the_results": {"notes": ["The parameters are for atoms at rest. Velocities are for the γ ray of 73 keV. The splitting has the sign of eQVzz, for the ground level's tabulated quadrupole moment Q of +751 mb (Stone, IAEA, INDC(NDS)-0833, 2021). A site's number counts its element's sites in the structure's order.", "At Ir1 the calculation gives a contact hyperfine field of −14.4 T, counted as positive along the crystal's net spin moment.", "At Ir2 the calculation gives a contact hyperfine field of −85.1 T, counted as positive along the crystal's net spin moment.", "At Ir3 the calculation gives a contact hyperfine field of −48.3 T, counted as positive along the crystal's net spin moment.", "By Löwdin's projections in the DFT code, Ir1's d orbitals hold 8.04 electrons, and dxy + dx²−y² − (dxz + dyz)/2 − dz² is −0.11, with z along the axis of Vzz; Ir2's d orbitals hold 8.01 electrons, and dxy + dx²−y² − (dxz + dyz)/2 − dz² is −0.12, with z along the axis of Vzz; Ir3's d orbitals hold 8.03 electrons, and dxy + dx²−y² − (dxz + dyz)/2 − dz² is −0.12, with z along the axis of Vzz. These counts move charge from anions to cations, so they compare only between sites with like neighbours, and to about 0.03 electron. A positive imbalance makes Vzz more positive, but uneven p orbitals, which aren't counted, often outweigh it.", "The isomer shift is against Ir metal, from the density at the nucleus by a straight line that is fitted to the measured shifts of 7 sites. So few sites make the known error itself unsure, and five of them are complex ions, which we calculated in salts of our own choice."]}, "run_times": {"this_property": ["r²SCAN single point with electric field gradients (8 atoms, 3,762 k-points, spin-polarised): 62 s on 16 vCPUs (Intel Xeon).", "r²SCAN single point with electric field gradients on a coarser k-mesh as a check (8 atoms, 1,716 k-points, spin-polarised): 48 s on 16 vCPUs (Intel Xeon).", "r²SCAN single point (8 atoms, 880 k-points, spin-polarised): 60 s on 16 vCPUs (AMD EPYC).", "Together these used 45 vCPU-minutes."]}}